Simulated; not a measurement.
{"formula": "Rb3PdF5", "space_group": "P4/mbm", "property": "lattice thermal conductivity", "of": {"temperature_K": 300}, "method": {"name": "harmonic phonons by finite displacements in r²SCAN", "program": "Our DFT code for the forces and phonopy 4.13 for the interpolation, with our own scripts for the force constants and sums", "known_error": "In our tests of r²SCAN, 11 of 136 crystals with a measured structure had an imaginary mode, and in 7 crystals whose lowest mode was at 20i to 73i cm⁻¹, VASP's lay within 9 cm⁻¹ of it."}, "notes": ["The remaining notes are on the crystal's structure and ground state.", "In our tests on compounds of Rh, Ir, Pd, Pt or Au with oxygen or a halogen, the gap in r²SCAN was typically 30 to 50% narrower than HSE06's, which may itself be too wide."], "caution": "Some of these results are doubtful; see the notes after them.", "structure": {"cell": {"a": 7.404, "c": 6.423}, "sites": [["Rb", "2a", 0, 0, 0], ["Rb", "4h", 0.1724, 0.6724, 0.5], ["Pd", "2d", 0, 0.5, 0], ["F", "2b", 0, 0, 0.5], ["F", "8k", 0.3652, 0.8652, 0.2119]], "relaxed_in": "r²SCAN", "starting_structure": "a calculated one from the Materials Project"}, "values": {"conductivity_W_per_m_K": null}, "ground_state": {"method": "r²SCAN", "program": "our DFT code", "energy_above_hull_meV_per_atom": 8, "magnetic_order": "none"}, "notes_on_the_results": {"notes": ["No conductivity was calculated, since the Boltzmann equation needs every phonon to be real.", "There are imaginary modes at 6 of the 6 wavevectors that were calculated. The lowest calculated mode is 63i cm⁻¹ at M. It has 63% of its kinetic energy on F and 37% on Rb, and moves the atoms mostly along c. F moves furthest. So the crystal would distort at 0 K, unless zero-point motion prevents it. Heat can make such a structure stable, which harmonic phonons can't show."]}, "run_times": {"this_property": ["Our DFT code, r²SCAN single point (18 atoms, 64 k-points): 16 s on 4 vCPUs (AMD EPYC).", "Our DFT code, r²SCAN single point, 42 runs: from 7 s (18 atoms, 64 k-points) to 85 s (36 atoms, 32 k-points) on 16 vCPUs, summing to 15 min.", "Our DFT code, r²SCAN DFPT permittivity and Born charges with their ground state (18 atoms, 48 k-points, further k-points of its own for the field's response): 16 s on 16 vCPUs (AMD EPYC).", "phonopy, phonon spectrum and thermal properties from given force constants (18 atoms): 4 s on 4 vCPUs (Intel Xeon).", "phonopy, phonon density of states from given force constants (18 atoms): 3 s on 4 vCPUs (Intel Xeon).", "Together these used 4.0 vCPU-hours."]}}